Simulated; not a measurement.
{"formula": "La2Cu2O2TeS", "space_group": "P4mm", "property": "point defect", "of": {"defect": "Mn on Cu's site"}, "method": {"name": "HSE06 supercell at one k-point, with the atoms held where r²SCAN left them after a search in PBEsol, and corrected for its size", "program": "VASP 6.6.1, with our DFT code for the band gap and the permittivities, and pydefect 0.10.1 for the correction", "known_error": "Twelve levels of V to Ni in five semiconductors, none an oxide or halide, lay 0.2 eV too near the valence band on average and up to 0.75."}, "notes": ["Charges from +4 to −2 were calculated, in a supercell of 64 atoms whose images lie 11.5 Å apart. There, at one mean-value k-point, away from Γ, VASP relaxed 41 defect structures with PBEsol, and then, with r²SCAN, the best at each charge that the defect held. A relaxation stops, often at its first step in the second functional, once it is predicted to gain under 4 meV more in the first or 8 meV in the second, and that gain is counted. One that runs out of steps may have up to 50 meV left. The size correction (after Kumagai and Oba) uses a static permittivity of 17 to 23 by axis.", "Where Mn has a partly filled d or f shell, its levels are less sure, since its structures and spins come from semilocal functionals, and a hybrid too can misplace such a shell. Much of the conduction-band bottom lies on La, whose 4f levels r²SCAN misplaces, so the defect's levels are less sure than usual.", "Only the nearest neighbours are listed, so longer bonds may be left out.", "The remaining notes are on the crystal's structure and ground state.", "r²SCAN puts Cu's and Ag's filled d levels too high, so such a compound's gap is typically 0.6 to 1.1 eV too narrow, and can close.", "With spin–orbit coupling a gap in r²SCAN is usually too narrow, so it needn't be nearer the real one than the gap without."], "caution": "Some of these results are doubtful; see the notes after them.", "values": {"host_band_gap_eV": 2.3, "stable_charges": [1, 0, -1], "transition_levels": [{"charges": "+1/0", "above_valence_band_eV": 1.67, "below_conduction_band_eV": 0.63}, {"charges": "0/-1", "above_valence_band_eV": 2.2, "below_conduction_band_eV": 0.1}]}, "structure": {"cell": {"a": 4.075, "c": 9.011}, "sites": [["La", "1a", 0, 0, 0], ["La", "1b", 0.5, 0.5, 0.2725], ["Cu", "2c", 0.5, 0, 0.6798], ["O", "2c", 0.5, 0, 0.1371], ["Te", "1a", 0, 0, 0.488], ["S", "1b", 0.5, 0.5, 0.8194]], "relaxed_in": "r²SCAN", "starting_structure": "a calculated one from the Open Quantum Materials Database"}, "ground_state": {"method": "r²SCAN", "program": "our DFT code", "energy_above_hull_meV_per_atom": 25, "magnetic_order": "none"}, "notes_on_the_results": {"notes": ["VASP then ran HSE06 on six of the defect's structures and on the perfect cell, with the atoms held. Those are the states that were stable in r²SCAN or might become so, with any other spin that lay lowest in PBEsol but that neither of the two could hold, and the hybrid hasn't tested any other charge. The valence-band top is the perfect cell's highest level, moved by r²SCAN's step from its k-point to the true top, and the gap of 2.3 eV is HSE06's by our DFT code. These values leave out spin–orbit coupling, which narrows the ground state's gap by 0.13 eV.", "As the Fermi level rises through the gap, the defect's charge goes from +1 to 0, then −1. (+1/0) lies 1.67 eV above the valence-band top and 0.63 eV below the conduction-band bottom. (0/−1) lies 2.20 eV above the valence-band top and 0.10 eV below the conduction-band bottom.", "Counting from the valence-band top, the study from r²SCAN's energies, in the same gap, has (+1/0) at 1.59 eV; (0/−1) at 1.99 eV.", "At a charge of +1, with five unpaired electrons and 94% of the atoms' spin on one Mn, it has 2 S at 2.42 Å, 2 Te at 2.66 Å and 4 Cu at 2.94 Å, where Cu had 2 S at 2.39 Å, 2 Te at 2.67 Å and 4 Cu at 2.88 Å. At a charge of 0, with four unpaired electrons and 95% of the atoms' spin on one Mn, it has 2 S at 2.40 to 2.44 Å, 2 Te at 2.69 to 2.78 Å and 4 Cu at 2.77 to 3.05 Å, where Cu had 2 S at 2.39 Å, 2 Te at 2.67 Å and 4 Cu at 2.88 Å. At a charge of −1, with three unpaired electrons and 89% of the atoms' spin on one Mn, it has 2 S at 2.37 to 2.44 Å, 4 Cu at 2.69 to 3.05 Å and 2 Te at 2.75 to 2.86 Å, where Cu had 2 S at 2.39 Å, 2 Te at 2.67 Å and 4 Cu at 2.88 Å, and lies 0.3 Å off the site.", "In HSE06 some of the charge is in a band at a charge of +4 and +2, so those are left out.", "The level (0/−1) lies so near the conduction-band bottom that the charge −1 may not be stable."]}, "run_times": {"this_property": ["Our DFT code, r²SCAN single point (8 atoms, 64 k-points): 10 s on 4 vCPUs (AMD EPYC).", "Our DFT code, HSE06 single point with band energies (8 atoms, 64 k-points, bands at 1 k-point): 45 s on 16 vCPUs (AMD EPYC).", "Our DFT code, r²SCAN single point with band energies (8 atoms, 128 k-points, bands at 4 k-points): 12 s on 4 vCPUs (AMD EPYC).", "Our DFT code, r²SCAN DFPT Γ-point phonons, permittivity and Born charges with their ground state (8 atoms, 100 k-points, 324-point k-mesh for the density and further k-points of its own for the field's response): 37 s on 16 vCPUs (AMD EPYC).", "pydefect, finite-size charge corrections, 45 runs: 2 to 3 s each on 4 vCPUs, summing to 1.7 min.", "Its runs, timed or not, include those on the perfect crystal, and the semilocal search for the defect's structures."]}}